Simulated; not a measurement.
{"material": "amorphous SiO₂/largely crystalline HfO₂ with an oxide layer of 50% Be and 50% Nb", "family": "dipole layers between amorphous silica and largely crystalline hafnia", "design": {"dopant": "Nb", "codopant": "Be", "share": 50}, "added_cations_1e14_per_cm2": {"Be": 3.63, "Nb": 3.63}, "method": "Learned potentials made this structure. NEP89 quenched the two films, and PET-MAD relaxed them, and then, with every mass set to 25 u, melted the middle of the stack at 5000 K, held it at 3200 K for 4.5 ps, cooled it to 1400 K in 9 ps and then to 100 K, and relaxed it. r²SCAN at 500 eV (PAW, Γ point, dipole correction) then relaxed it for up to 12 steps, towards 0.12 eV/Å. Atoms tagged 0 stayed where the potentials put them, and those tagged 2 moved as one body. The undoped stacks' and crystalline oxides' values were calculated beforehand in the DFT code, with the same PAW files. A threshold shift is the vacuum step of a blank, which is the same stack with a layer of HfO₂, less this stack's.", "check_against_measurements": "This method missed its check: for six elements, differences between mean shifts were 0.32 V off, where 0.25 was allowed and predicting no change gives 0.44. That supports a large change's direction, and not its size. The other quantities are unchecked. No measured shift was compared for Be. No measured shift was compared for Nb.", "limits": "There is no silicon channel, gate metal or fixed charge, and the layer was put at the interface by hand. The potentials have no explicit long-range electrostatics. PET-MAD's energies favour large dipoles more than r²SCAN's do, so it probably exaggerates differences between layers. The slab's free faces can set its gap. The melt's height is fixed by an assumed volume for each oxide, which the added thickness mostly repeats.", "note": "This is one small glass. Its step scatters from glass to glass by 0.6 to 1.2 V, depending on the layer, so only the mean of many is a prediction. A state's shares are as the DFT code divides it among the atoms, and another division would give other shares.", "zero_of_the_shifts": "The blank only adds HfO₂ to HfO₂, which should shift nothing, yet its vacuum step lies 0.26 ± 0.05 V from that of the stack with no layer, for an unknown cause. So the zero of these shifts is unsure by about that much, and those from the blank were mostly more negative than the measured ones. This layer's mean shift is negative from the blank and positive from the stack with no layer, so the calculation doesn't show which way it moves a threshold.", "threshold_shift_of_all_cells_V": {"mean": -0.103, "standard_error": 0.074, "cells": 126, "mean_from_the_stack_with_no_layer": 0.166}, "r2SCAN": {"vacuum_step_hafnia_less_silica_eV": -1.499, "slab_gap_eV": 3.909, "highest_filled_state_shares": {"O": 0.96, "Si": 0.03, "Hf": 0.0, "Be": 0.01, "Nb": 0.0}, "lowest_empty_state_shares": {"O": 0.34, "Si": 0.01, "Hf": 0.06, "Be": 0.0, "Nb": 0.59}, "threshold_shift_V": 0.533, "largest_force_left_eV_per_angstrom": 0.096, "dopants": {"Be": {"effective_coordination_number": 3.15, "oxygen_bond_angstrom": 1.574, "share_of_its_oxygens_on_Si": 0.62, "share_of_its_oxygens_on_Hf": 0.38}, "Nb": {"effective_coordination_number": 4.6, "oxygen_bond_angstrom": 1.906, "share_of_its_oxygens_on_Si": 0.35, "share_of_its_oxygens_on_Hf": 0.41}}, "Si_O_Si_bridges": 40, "oxygens_on_one_Si": 16, "O_O_bonds": 0}, "HSE06_on_that_structure": {"vacuum_step_hafnia_less_silica_eV": -1.625, "slab_gap_eV": 5.088}, "structure_from_the_learned_potentials": {"cell_angstrom": [10.5, 10.5, 29.0], "elements": "O Si Si Si O O O Si O O O O O O O Si O O Si Si O O Si O O Si O O Si O Si O Si O Si O O O Si O O O O O Si Si O O O Si O O O O Si O O Si O O O O O Si O Si O Si Si Si O O O O Hf O O O Hf Hf O Hf O Hf Hf O O Hf O O O O Hf O O O O Hf Hf O O O Hf O O Hf O O O O Hf O Hf Hf O O Hf Hf Hf O O O O O O O O O Hf O O Hf Hf Hf Hf O O O O Hf O O O O O Be Be Nb O O Nb Be O O O O Be O O O Nb O O O Nb O", "tags": "0001010110010101001110110111000101111000000100001001010101111010110001011212121111122222121211121222222211212221121212112122121111212212112221111111111111111111111111", "positions_angstrom": [[7.743, 0.365, 5.704], [9.655, 6.299, 8.323], [7.18, 1.645, 6.579], [5.562, 6.106, 11.144], [1.966, 5.513, 5.906], [2.564, 4.229, 9.705], [10.245, 7.582, 7.538], [2.295, 8.595, 10.36], [1.281, 8.989, 11.624], [6.762, 8.245, 5.51], [7.498, 1.3, 8.158], [9.512, 0.748, 10.587], [8.402, 5.485, 7.673], [3.814, 7.124, 14.669], [0.429, 5.288, 8.245], [0.498, 0.896, 18.561], [3.124, 0.401, 6.931], [3.268, 7.054, 7.669], [0.817, 8.707, 13.195], [0.154, 3.451, 11.212], [5.795, 4.618, 11.673], [9.973, 4.476, 5.953], [2.16, 5.434, 10.704], [0.325, 4.561, 16.547], [5.882, 6.712, 7.497], [8.439, 6.925, 11.094], [3.095, 5.253, 11.985], [7.172, 10.143, 10.233], [1.796, 0.036, 7.801], [5.55, 1.588, 6.38], [4.544, 6.226, 8.255], [2.009, 6.971, 10.199], [3.195, 3.532, 8.347], [9.368, 6.771, 9.798], [9.437, 3.208, 13.954], [8.066, 9.521, 15.208], [1.205, 2.199, 11.133], [1.057, 1.199, 8.695], [6.973, 10.341, 8.706], [4.412, 6.795, 5.371], [4.245, 4.676, 7.873], [9.366, 8.758, 5.519], [4.045, 2.17, 8.456], [2.601, 1.275, 14.915], [7.913, 9.271, 6.099], [8.308, 4.665, 6.275], [7.144, 5.593, 5.472], [2.264, 9.379, 8.846], [6.042, 7.505, 16.233], [2.872, 6.86, 6.091], [5.365, 10.351, 8.348], [4.597, 6.286, 9.857], [7.734, 9.245, 7.748], [3.777, 8.892, 10.999], [6.051, 6.814, 5.886], [9.988, 3.146, 9.761], [7.751, 3.126, 6.249], [7.592, 9.615, 11.667], [10.17, 9.815, 13.682], [4.227, 9.586, 13.554], [0.47, 7.093, 13.39], [1.903, 3.441, 7.335], [8.792, 5.854, 12.189], [0.908, 4.65, 6.812], [9.589, 2.88, 12.335], [4.699, 8.668, 12.33], [0.64, 10.018, 6.83], [0.274, 8.526, 6.338], [4.538, 0.976, 7.498], [0.164, 1.61, 9.934], [1.712, 7.989, 5.701], [8.082, 0.284, 12.681], [9.458, 0.856, 19.125], [2.238, 5.828, 21.808], [7.884, 2.38, 19.553], [10.211, 2.333, 21.602], [7.814, 3.27, 14.132], [2.238, 9.329, 21.811], [3.101, 9.204, 19.766], [0.54, 4.409, 18.509], [1.283, 2.338, 18.311], [5.661, 0.583, 17.738], [10.12, 4.697, 13.993], [3.704, 9.328, 23.208], [6.368, 0.585, 22.107], [7.484, 2.336, 21.809], [4.956, 5.834, 21.624], [6.368, 7.582, 22.107], [0.629, 0.11, 17.138], [4.999, 0.582, 23.581], [6.91, 2.091, 17.948], [7.814, 4.085, 23.625], [8.184, 9.443, 19.592], [4.125, 7.589, 19.909], [1.744, 3.994, 20.112], [7.481, 9.334, 21.812], [5.194, 1.711, 13.362], [3.704, 2.327, 23.209], [8.961, 2.333, 23.189], [10.253, 7.583, 23.556], [7.813, 0.586, 23.624], [10.209, 5.832, 21.601], [3.703, 5.828, 23.206], [4.956, 9.333, 21.625], [1.975, 5.924, 18.494], [0.745, 7.667, 18.12], [2.556, 7.577, 23.625], [6.908, 0.539, 20.044], [2.556, 4.078, 23.624], [4.999, 7.579, 23.582], [1.124, 0.578, 22.089], [7.506, 7.617, 20.084], [8.158, 5.72, 19.548], [1.124, 4.078, 22.087], [2.195, 5.001, 14.639], [2.556, 0.577, 23.629], [7.934, 8.182, 16.565], [8.961, 5.832, 23.189], [0.838, 0.389, 15.154], [6.903, 6.812, 10.623], [10.254, 4.08, 23.557], [4.549, 9.785, 16.285], [10.252, 0.582, 23.557], [4.999, 4.081, 23.583], [4.138, 3.72, 19.131], [4.957, 2.335, 21.626], [9.549, 7.017, 15.946], [1.706, 7.134, 16.276], [3.663, 5.689, 19.437], [2.632, 8.756, 17.903], [2.239, 2.326, 21.811], [2.963, 2.336, 19.689], [1.123, 7.579, 22.087], [8.96, 9.332, 23.189], [3.9, 7.857, 16.458], [7.483, 5.833, 21.81], [5.069, 4.363, 14.186], [6.886, 4.128, 20.05], [7.814, 7.582, 23.623], [6.368, 4.084, 22.107], [10.209, 9.332, 21.602], [10.006, 6.172, 18.805], [1.341, 8.039, 19.984], [4.067, 0.601, 19.077], [8.693, 8.441, 11.642], [5.998, 6.346, 17.251], [8.669, 10.059, 13.944], [0.517, 5.966, 15.37], [9.265, 3.806, 19.181], [9.403, 8.656, 18.155], [3.713, 5.504, 13.774], [10.184, 5.793, 12.756], [4.877, 6.993, 12.38], [7.368, 6.086, 17.823], [0.673, 4.98, 11.428], [6.237, 9.037, 12.244], [8.601, 1.501, 11.649], [4.514, 6.218, 17.671], [5.231, 1.602, 16.057], [10.153, 1.998, 14.747], [4.33, 0.64, 14.748], [7.245, 2.378, 11.581], [1.487, 0.43, 19.855], [6.976, 9.517, 17.951], [6.324, 3.172, 12.908], [1.792, 9.226, 14.399]]}, "structure_after_r2SCAN": {"cell_angstrom": [10.5, 10.5, 29.0], "elements": "O Si Si Si O O O Si O O O O O O O Si O O Si Si O O Si O O Si O O Si O Si O Si O Si O O O Si O O O O O Si Si O O O Si O O O O Si O O Si O O O O O Si O Si O Si Si Si O O O O Hf O O O Hf Hf O Hf O Hf Hf O O Hf O O O O Hf O O O O Hf Hf O O O Hf O O Hf O O O O Hf O Hf Hf O O Hf Hf Hf O O O O O O O O O Hf O O Hf Hf Hf Hf O O O O Hf O O O O O Be Be Nb O O Nb Be O O O O Be O O O Nb O O O Nb O", "tags": "0001010110010101001110110111000101111000000100001001010101111010110001011212121111122222121211121222222211212221121212112122121111212212112221111111111111111111111111", "positions_angstrom": [[7.743, 0.365, 5.704], [9.655, 6.299, 8.323], [7.18, 1.645, 6.579], [5.63, 6.214, 11.13], [1.966, 5.513, 5.906], [2.592, 4.255, 9.71], [10.245, 7.582, 7.538], [2.403, 8.64, 10.361], [1.459, 9.067, 11.659], [6.762, 8.245, 5.51], [7.498, 1.3, 8.158], [9.532, 0.824, 10.591], [8.402, 5.485, 7.673], [4.01, 7.253, 14.653], [0.429, 5.288, 8.245], [0.701, 1.093, 18.578], [3.124, 0.401, 6.931], [3.268, 7.054, 7.669], [0.952, 8.829, 13.219], [0.254, 3.508, 11.228], [5.898, 4.747, 11.693], [9.973, 4.476, 5.953], [2.25, 5.469, 10.73], [0.519, 4.711, 16.576], [5.882, 6.712, 7.497], [8.509, 7.022, 11.107], [3.216, 5.277, 11.985], [7.165, 10.178, 10.243], [1.796, 0.036, 7.801], [5.55, 1.588, 6.38], [4.544, 6.226, 8.255], [2.108, 7.014, 10.236], [3.195, 3.532, 8.347], [9.404, 6.771, 9.805], [9.54, 3.339, 13.989], [8.348, 9.708, 15.236], [1.272, 2.228, 11.128], [1.057, 1.199, 8.695], [6.973, 10.341, 8.706], [4.412, 6.795, 5.371], [4.245, 4.676, 7.873], [9.366, 8.758, 5.519], [4.045, 2.17, 8.456], [2.685, 1.413, 14.882], [7.913, 9.271, 6.099], [8.308, 4.665, 6.275], [7.144, 5.593, 5.472], [2.264, 9.379, 8.846], [6.241, 7.712, 16.231], [2.872, 6.86, 6.091], [5.365, 10.351, 8.348], [4.66, 6.312, 9.846], [7.734, 9.245, 7.748], [3.913, 8.976, 10.918], [6.051, 6.814, 5.886], [10.059, 3.212, 9.788], [7.751, 3.126, 6.249], [7.662, 9.702, 11.676], [10.337, 10.003, 13.586], [4.242, 9.751, 13.471], [0.582, 7.217, 13.404], [1.903, 3.441, 7.335], [8.87, 5.994, 12.242], [0.908, 4.65, 6.812], [9.708, 2.978, 12.381], [4.782, 8.8, 12.298], [0.64, 10.018, 6.83], [0.274, 8.526, 6.338], [4.538, 0.976, 7.498], [0.203, 1.663, 9.943], [1.712, 7.989, 5.701], [8.151, 0.382, 12.683], [9.658, 1.068, 19.129], [2.49, 6.039, 21.807], [8.057, 2.588, 19.516], [10.463, 2.544, 21.601], [7.916, 3.416, 14.146], [2.491, 9.539, 21.81], [3.308, 9.398, 19.739], [0.733, 4.607, 18.532], [1.477, 2.535, 18.321], [5.829, 0.788, 17.653], [10.228, 4.826, 14.04], [3.957, 9.538, 23.208], [6.621, 0.795, 22.106], [7.736, 2.546, 21.808], [5.208, 6.044, 21.624], [6.621, 7.793, 22.106], [0.827, 0.278, 17.168], [5.252, 0.792, 23.58], [7.108, 2.261, 17.898], [8.067, 4.295, 23.624], [8.356, 9.657, 19.568], [4.322, 7.782, 19.912], [1.98, 4.202, 20.113], [7.734, 9.545, 21.811], [5.278, 1.87, 13.325], [3.956, 2.538, 23.208], [9.213, 2.543, 23.188], [10.506, 7.794, 23.555], [8.065, 0.796, 23.623], [10.462, 6.042, 21.601], [3.955, 6.038, 23.206], [5.208, 9.544, 21.625], [2.169, 6.123, 18.513], [0.949, 7.862, 18.109], [2.808, 7.788, 23.624], [7.121, 0.759, 20.053], [2.809, 4.288, 23.624], [5.252, 7.79, 23.581], [1.377, 0.788, 22.089], [7.676, 7.824, 20.077], [8.353, 5.926, 19.538], [1.376, 4.288, 22.086], [2.343, 5.163, 14.613], [2.808, 0.788, 23.629], [8.149, 8.36, 16.582], [9.213, 6.042, 23.188], [0.948, 0.52, 15.167], [6.966, 6.941, 10.641], [10.507, 4.29, 23.557], [4.733, 9.953, 16.2], [10.504, 0.793, 23.556], [5.252, 4.292, 23.582], [4.349, 3.913, 19.108], [5.209, 2.545, 21.625], [9.79, 7.214, 16.001], [1.921, 7.247, 16.291], [3.86, 5.884, 19.438], [2.859, 8.932, 17.881], [2.491, 2.537, 21.81], [3.182, 2.539, 19.674], [1.376, 7.789, 22.086], [9.212, 9.543, 23.188], [4.105, 8.017, 16.428], [7.735, 6.044, 21.809], [5.215, 4.498, 14.227], [7.078, 4.335, 20.038], [8.066, 7.793, 23.623], [6.621, 4.294, 22.107], [10.462, 9.543, 21.601], [10.208, 6.375, 18.816], [1.549, 8.255, 19.97], [4.271, 0.804, 19.032], [8.787, 8.551, 11.602], [6.197, 6.549, 17.241], [8.848, 10.212, 13.915], [0.716, 6.104, 15.387], [9.454, 4.012, 19.196], [9.587, 8.85, 18.173], [3.882, 5.632, 13.753], [10.264, 5.915, 12.813], [4.914, 7.11, 12.342], [7.571, 6.292, 17.813], [0.769, 5.034, 11.462], [6.344, 9.107, 12.333], [8.67, 1.598, 11.668], [4.72, 6.406, 17.671], [5.325, 1.792, 16.0], [10.232, 2.128, 14.8], [4.424, 0.8, 14.697], [7.354, 2.503, 11.596], [1.699, 0.629, 19.859], [7.157, 9.728, 17.931], [6.44, 3.313, 12.916], [1.874, 9.317, 14.483]]}, "run_times": ["melt and quench of 2 cells with the learned potential PET-MAD, 64 runs (166 atoms): 3,505 to 8,430 s each on 4 vCPUs (AMD EPYC).", "r²SCAN relaxation, 128 runs (166 atoms): 115 to 928 s each on 16 vCPUs (AMD EPYC, Intel Xeon).", "HSE06 single point, 4 runs (166 atoms): 408 to 660 s each on 16 vCPUs (AMD EPYC, Intel Xeon)."]}